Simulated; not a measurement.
{"formula": "Ag2ZnBi", "space_group": "P4/mmm", "property": "relaxed structure and formation energy", "method": {"name": "r²SCAN", "program": "our DFT code", "known_error": "On compounds other than oxides and halides in our tests, it missed measured formation enthalpies by 0.06 eV per atom and volumes by 1.6% on average. Its competing phases and elements may have used any of our builds. Put on one zero, their energies agreed within 0.13 meV per atom in nine of ten, but about one magnetic run in fifty ended in another state."}, "notes": ["A learned potential took the relaxation's first steps, and DFT finished it. No distortion of lower symmetry was looked for, except any that an order of spins or orbitals brings, so the crystal may be unstable against one.", "The values with spin–orbit coupling rest on a further run, with no atom moved. All the others leave it out. In our tests on six compounds, our DFT code and VASP differed by 0.01 eV per atom on average in the coupling's effect on the formation energy.", "The hull is built from a list of measured and predicted phases of these elements, in the same method. Most of those were relaxed by a learned potential and then loosely by DFT, which in a few left the potential's cell as it was.", "In our tests the cohesive energies of 22 transition metals missed by 0.4 eV per atom on average, and a compound carries its elements' errors in proportion.", "Without spin–orbit coupling, which lowers free atoms of Tl, Pb, Bi and Po, the cohesive energy is too high.", "The states at the Fermi level are averaged over about 0.1 eV.", "The formation energy is relative to fcc Ag, hcp Zn and rhombohedral Bi.", "Our list of phases has no other structure of this formula, so none was compared."], "values": {"formation_energy_eV_per_atom": 0.112, "energy_above_hull_meV_per_atom": 140, "cohesive_energy_eV_per_atom": 2.26, "band_gap_eV": 0.0, "states_at_fermi_level_per_eV_per_atom": 0.28, "unenhanced_sommerfeld_coefficient_mJ_per_K2_per_mol_of_atoms": 0.66, "density_g_per_cm3": 10.11, "volume_Å3_per_atom": 20.13, "magnetic_order": "none", "formation_energy_with_spin_orbit_eV_per_atom": 0.129, "band_gap_with_spin_orbit_eV": 0.0, "states_at_fermi_level_with_spin_orbit_per_eV_per_atom": 0.33, "dimensions_of_bonding": 3, "is_polar": false, "nearest_neighbours_Å": {"Ag–Zn": 2.73, "Ag–Bi": 3.26}, "neighbours": {"Ag": "4 Zn at 2.73 Å, 5 Ag (1 at 2.89 and 4 at 3.28 Å) and 4 Bi at 3.26 Å", "Zn": "8 Ag at 2.73 Å [cube]", "Bi": "8 Ag at 3.26 Å and 4 Bi at 3.28 Å"}, "shortest_distances_of_other_pairs_Å": {"Zn–Zn": 3.28, "Zn–Bi": 3.74}, "lowest_mixture_of_other_formulas": [{"formula": "Ag2Zn", "space_group": "P-62m", "share_of_atoms": 0.75, "formation_energy_eV_per_atom": -0.038, "structure_is_from": "Alexandria"}, {"formula": "Bi", "share_of_atoms": 0.25}], "energy_above_that_mixture_meV_per_atom": 140}, "structure": {"cell": {"a": 3.28, "c": 7.485}, "sites": [["Ag", "2g", 0, 0, 0.1933], ["Zn", "1c", 0.5, 0.5, 0], ["Bi", "1d", 0.5, 0.5, 0.5]], "relaxed_in": "r²SCAN", "before_relaxation": {"source": "a calculated one from the Alexandria database", "space_group": "P4/mmm", "cell": {"a": 3.362, "c": 7.301}, "sites": [["Ag", "2g", 0, 0, 0.1981], ["Zn", "1c", 0.5, 0.5, 0], ["Bi", "1d", 0.5, 0.5, 0.5]]}}, "notes_on_the_results": {"notes": ["No lower state came from starting with parallel spins."]}, "run_times": {"relaxation_and_ground_state": ["The learned potential PET-MAD, first guess at the structure, which DFT may not use (4 atoms): 12 s on 4 vCPUs (AMD EPYC).", "Our DFT code, r²SCAN single point, 4 runs (4 atoms): from 3 s (384 k-points, light settings) to 7 s (100 k-points, spin-polarised) on 4 vCPUs, summing to 20 s.", "Our DFT code, r²SCAN relaxation (4 atoms, 486 k-points, 4 steps): 12 s on 4 vCPUs (Intel Xeon).", "Our DFT code, r²SCAN relaxation (4 atoms, 2,700 k-points, 11 steps): 16 s on 16 vCPUs (AMD EPYC).", "Our DFT code, r²SCAN single point with band energies (4 atoms, 576 k-points, bands at 228 k-points): 11 s on 4 vCPUs (Intel Xeon).", "Our DFT code, r²SCAN single point with density of states (4 atoms, 2,000 k-points): 20 s on 4 vCPUs (Intel Xeon).", "Our DFT code, r²SCAN+SOC single point with density of states (4 atoms, 2,000 k-points): 11 s on 16 vCPUs (AMD EPYC).", "Together these used 12 vCPU-minutes."]}}